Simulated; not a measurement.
{"formula": "Li2ZnI3Br", "space_group": "Pmn2_1", "property": "orbital make-up of the electronic states", "method": {"name": "r²SCAN+rVV10, with Löwdin's projections of the states", "program": "our DFT code", "known_error": "In our tests on 61 crystals, our DFT code and VASP agreed within 0.05 eV on a centre and 1 point on a share nine times in ten, but another choice of orbitals often changes a share by 10 to 60% of itself, and typically moves a centre by 0.1 eV, or by 0.3 for an early metal's d and 0.7 for a metal's p."}, "notes": ["Our DFT code projects the states on free atoms' orbitals, made orthogonal by Löwdin's method, and our own script averages over energy, so counts and shares are approximate.", "A shell's centre is the mean energy of the middle 80% of its filled states, over all its element's atoms, and its marks are the means around their 10% and 90% points. Its count includes its share of the bonds, so a formally empty shell has one too.", "In our tests against measurement (in arXiv:1505.05245 and arXiv:2007.11150), r²SCAN put the d states of Zn and Cd 1.6 to 3.2 eV too high.", "Energies are from the valence-band top, and states are counted down to −17 eV. A shell may have gaps between its marks, so its centre is a mean and needn't be a level. Weight in a distant band can pull a mark far out, and the centre too.", "The shares of the highest filled and the lowest empty state are means over any states that are degenerate with them. Those within 0.3 eV can differ, since a flatter band nearby can outweigh that state.", "These states are calculated without spin–orbit coupling, which would split Br 4p and I 5p.", "The remaining notes are on the crystal's structure and ground state.", "The gap of a halide in r²SCAN+rVV10 is typically 25 to 35% too narrow, by our tests.", "With spin–orbit coupling a gap in r²SCAN+rVV10 is usually too narrow, so it needn't be nearer the real one than the gap without."], "caution": "Some of these results are doubtful; see the notes after them.", "structure": {"cell": {"a": 8.671, "b": 7.477, "c": 6.968}, "sites": [["Li", "4b", 0.2386, 0.1852, 0], ["Zn", "2a", 0, 0.3216, 0.4816], ["I", "2a", 0, 0.6439, 0.6251], ["I", "4b", 0.2529, 0.1717, 0.604], ["Br", "2a", 0, 0.3305, 0.1309]], "relaxed_in": "r²SCAN+rVV10", "starting_structure": "a calculated one, made by putting other elements into a structure from the Materials Project or the Crystallography Open Database and relaxing it with the learned potential PET-OMat"}, "values": {"filled_shells": {"Zn 3d": {"electrons_per_atom": 10.0, "centre_eV": -5.83, "lower_mark_eV": -5.9, "upper_mark_eV": -5.7}, "I 5p": {"electrons_per_atom": 5.6, "centre_eV": -1.14, "lower_mark_eV": -2.8, "upper_mark_eV": -0.2}, "Br 4p": {"electrons_per_atom": 5.7, "centre_eV": -1.91, "lower_mark_eV": -3.3, "upper_mark_eV": -0.8}}, "shares_within_0.3_eV_of_the_valence_band_top_percent": {"I 5p": 94, "Br 4p": 4, "Zn 3d": 1, "the rest": 1}, "shares_within_0.3_eV_of_the_conduction_band_bottom_percent": {"I 5p": 22, "Br 4p": 6, "the rest": 73}, "shares_of_the_highest_filled_state_percent": {"I 5p": 85, "Br 4p": 12, "Zn 3d": 2, "the rest": 1}, "shares_of_the_lowest_empty_state_percent": {"I 5p": 15, "Br 4p": 4, "the rest": 81}}, "ground_state": {"method": "r²SCAN+rVV10", "program": "our DFT code", "energy_above_hull_meV_per_atom": 28, "magnetic_order": "none"}, "notes_on_the_results": {"notes": ["The rest of the states lies in shells that aren't named, such as most elements' outer s, or in no orbital, as between the atoms. At the conduction-band bottom it is so large that the named shells are a poor description. Most metals' empty p shells aren't projected on, so their neighbours' counts and shares take in part of that weight."]}, "run_times": {"this_property": ["Our DFT code, r²SCAN+rVV10 single point with density of states (14 atoms, 48 k-points, 448-point k-mesh for the density of states): 86 s on 16 vCPUs (Intel Xeon)."]}}